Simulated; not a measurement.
{"formula": "Ir3AuZn4", "space_group": "I4/mmm", "property": "electric field gradients and quadrupole couplings", "method": {"name": "r²SCAN", "program": "dft", "known_error": "These runs use's own PAW data, which differ from the ground state's."}, "notes": ["The gradients are for atoms at rest. Vzz is the tensor's principal value of largest size. A coupling is the size of eQVzz/h, for the isotope's tabulated quadrupole moment Q (Stone, IAEA, INDC(NDS)-0833, 2021). A site's number counts its element's sites in the structure's order.", "Spin–orbit coupling is left out, which can move the gradients at and beside Ir and Au. In our tests it moved some heavy elements' by next to nothing, and Bi's in Bi₂Se₃ by over half."], "caution": "Some of these results are doubtful; see the notes after them.", "structure": {"cell": {"a": 4.289, "c": 12.113}, "sites": [["Ir", "2a", 0, 0, 0], ["Ir", "4e", 0, 0, 0.2469], ["Au", "2b", 0, 0, 0.5], ["Zn", "8g", 0, 0.5, 0.1294]], "relaxed_in": "r²SCAN", "starting_structure": "a calculated one from the Alexandria database"}, "values": {"sites": {"Ir1": {"Vzz_1e21_V_per_m2": -10.2, "asymmetry": 0.0, "isotope": "191Ir", "quadrupole_coupling_size_MHz": 202, "highest_NQR_line_MHz": 101}, "Ir2": {"Vzz_1e21_V_per_m2": 6.23, "asymmetry": 0.0, "isotope": "191Ir", "quadrupole_coupling_size_MHz": 123, "highest_NQR_line_MHz": 61.5}, "Au": {"Vzz_1e21_V_per_m2": -0.1, "asymmetry": 0.0, "Vzz_axis": "along c", "isotope": "197Au", "quadrupole_coupling_size_MHz": 1.28, "highest_NQR_line_MHz": 0.641}, "Zn": {"Vzz_1e21_V_per_m2": -2.01, "asymmetry": 0.6, "isotope": "67Zn", "quadrupole_coupling_size_MHz": 5.92, "highest_NQR_line_MHz": 1.68}}}, "ground_state": {"method": "r²SCAN", "program": "dft", "energy_above_hull_meV_per_atom": 29, "magnetic_order": "none"}, "notes_on_the_results": {"notes": ["At Au, a coarser mesh of k-points changes the gradient by 36%.", "By Löwdin's projections in the DFT code, Au's d orbitals hold 9.73 electrons, and dxy + dx²−y² − (dxz + dyz)/2 − dz² is 0.00, with z along the axis of Vzz. These counts move charge from anions to cations, so they compare only between sites with like neighbours, and to about 0.03 electron. A positive imbalance makes Vzz more positive, but uneven p orbitals, which aren't counted, often outweigh it.", "The gradient at Au is less sure than the known error says. Those of linear gold(I) were 11 to 38% too small, and those of square-planar gold(III) up to 1.9 mm/s off, most of all where the measured one is near zero.", "The gradient at Ir1 and Ir2 is less sure than the known error says.", "At Ir1, Ir2 and Zn, a coarser mesh of k-points may change the gradient by up to a quarter, or by 0.04 × 10²¹ V/m² where it is small."]}, "run_times": {"this_property": ["r²SCAN single point with electric field gradients (8 atoms, 4,000 k-points): 72 s on 4 vCPUs (Intel Xeon).", "r²SCAN single point with electric field gradients on a coarser k-mesh as a check (8 atoms, 1,728 k-points): 52 s on 4 vCPUs (Intel Xeon).", "r²SCAN single point (8 atoms, 800 k-points): 21 s on 4 vCPUs (AMD EPYC).", "Together these used 9.7 vCPU-minutes."]}}